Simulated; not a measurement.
{"formula": "MgCu6Al6", "space_group": "Immm", "property": "orbital make-up of the electronic states", "method": {"name": "r²SCAN, with Löwdin's projections of the states", "program": "our DFT code", "known_error": "In our tests on 61 crystals, our DFT code and VASP agreed within 0.05 eV on a centre and 1 point on a share nine times in ten, but another choice of orbitals often changes a share by 10 to 60% of itself, and typically moves a centre by 0.1 eV, or by 0.3 for an early metal's d and 0.7 for a metal's p."}, "notes": ["Our DFT code projects the states on free atoms' orbitals, made orthogonal by Löwdin's method, and our own script averages over energy, so counts and shares are approximate.", "A shell's centre is the mean energy of the middle 80% of its filled states, over all its element's atoms, and its marks are the means around their 10% and 90% points. Its count includes its share of the bonds, so a formally empty shell has one too.", "Energies are from the Fermi level, and states are counted down to −12 eV, or −17 for Al 3p. A shell may have gaps between its marks, so its centre is a mean and needn't be a level. Weight in a distant band can pull a mark far out, and the centre too.", "Densities of states are of both spins, and are converged to about 5%, except beside narrow peaks and in dips. Those at the Fermi level are averaged over about 0.1 eV, so beside a steep edge they take in its tail.", "The rest of the states lies in shells that aren't named, such as most elements' outer s, or in no orbital, as between the atoms. Most metals' empty p shells aren't projected on, so their neighbours' counts and shares take in part of that weight."], "structure": {"cell": {"a": 4.979, "b": 8.438, "c": 8.598}, "sites": [["Mg", "2a", 0, 0, 0], ["Cu", "4h", 0, 0.266, 0.5], ["Cu", "8k", 0.25, 0.25, 0.25], ["Al", "4g", 0, 0.3454, 0], ["Al", "4i", 0, 0, 0.3466], ["Al", "4j", 0.5, 0, 0.1933]], "relaxed_in": "r²SCAN", "starting_structure": "a calculated one from the Alexandria database"}, "values": {"filled_shells": {"Cu 3d": {"electrons_per_atom": 9.7, "centre_eV": -3.98, "lower_mark_eV": -5.2, "upper_mark_eV": -2.8}, "Al 3p": {"electrons_per_atom": 2.6, "centre_eV": -4.04, "lower_mark_eV": -8.2, "upper_mark_eV": -0.8}}, "states_at_the_fermi_level_per_eV_per_atom": 0.28, "mean_states_per_eV_per_atom_in_ranges_from_the_fermi_level": {"−1.5 to 0 eV": 0.28, "−0.3 to 0 eV": 0.32, "0 to 0.3 eV": 0.28, "0 to 1.5 eV": 0.24}, "shares_at_the_fermi_level_percent": {"Al 3p": 52, "Cu 3d": 15, "the rest": 33}, "states_at_the_fermi_level_per_eV_per_atom_of_its_element": {"Cu 3d": 0.092, "Al 3p": 0.32}}, "ground_state": {"method": "r²SCAN", "program": "our DFT code", "energy_above_hull_meV_per_atom": 23, "magnetic_order": "none"}, "notes_on_the_results": {"notes": ["Within 1.5 eV of the Fermi level the density of states, per eV and atom and averaged over about 0.1 eV, is highest (0.35) at −0.25 eV. Within 1.5 eV of the Fermi level it is lowest (0.20) at +0.90 eV."]}, "run_times": {"this_property": ["Our DFT code, r²SCAN single point with density of states (13 atoms, 8×8×8 k-mesh, 15×15×15 k-mesh for the density of states): 44 s on 16 vCPUs (AMD EPYC)."]}}